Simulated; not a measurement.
{"formula": "Zr2Co3Ga", "space_group": "P6_3/mmc", "property": "magnetic ground state among collinear orders", "method": {"name": "r²SCAN", "program": "dft", "known_error": "On metals of V to Ni other than oxides and halides in our tests, it told rightly whether a magnet has a net moment or is an antiferromagnet in 82 of 96, made strong magnets' net moments 14% too large on average, and gave moments to 13 of 22 that have no magnetic order. Its competing phases and elements may have used any of our builds. Put on one zero, their energies agreed within 0.13 meV per atom in nine of ten, but about one magnetic run in fifty ended in another state."}, "notes": ["The moments are spins alone, and a site's is that within a sphere whose radius is about 0.4 of its atom's shortest bond.", "r²SCAN puts the magnetic metals Cr, Fe and Co too low in energy beside many of their compounds, so one that has been made can seem unstable, most of all where that element is among its competing phases.", "Plain r²SCAN's moments in the antiferromagnetic metals that we tested were about right where the measured ones are large, but 1 to 2 μB too high where those are about 2 μB or less. Plain r²SCAN also gives moments, small or large, to many metals that have no magnetic order."], "caution": "Some of these results are doubtful; see the notes after them.", "values": {"magnetic_order": "antiferromagnetic", "kind_of_order_is_decided_in_this_method": true, "net_moment_μB_per_formula_unit": 0.0, "site_moments_μB": {"Zr": [0.13, -0.13], "Co": [1.57, -1.57]}, "list_of_orders": [{"order": "the ground state's order (spins opposed in none of the Co–Co pairs at 2.38 Å, none at 2.59 Å and all at 4.38 Å)", "energy_meV_per_magnetic_atom": -16.4}, {"order": "parallel spins", "energy_meV_per_magnetic_atom": 0}, {"order": "spins opposed in none of the Co–Co pairs at 2.38 Å, 2/3 at 2.59 Å and 2/3 at 4.38 Å", "energy_meV_per_magnetic_atom": 11.3}, {"order": "spins opposed in 2/3 of the Co–Co pairs at 2.38 Å, none at 2.59 Å and none at 4.38 Å", "energy_meV_per_magnetic_atom": 66}]}, "structure": {"cell": {"a": 4.969, "c": 8.243}, "sites": [["Zr", "4f", "1/3", "2/3", 0.0708], ["Co", "6h", 0.8263, 0.6526, 0.25], ["Ga", "2a", 0, 0, 0]], "relaxed_in": "r²SCAN", "starting_structure": "a calculated one from the Materials Project"}, "ground_state": {"method": "r²SCAN", "program": "dft", "energy_above_hull_meV_per_atom": 44}, "notes_on_the_results": {"notes": ["By their coarse meshes of k-points, the list's energies can be several meV off.", "Spins are parallel out to 4.30 Å, and opposed in all of the Co–Co pairs at 4.38 Å and in none at 4.97 Å. The spins form alternating (001) layers, 4.1 Å apart.", "This is the lowest state found from 25 collinear starts. The list's distances and energies, per Co, are from rougher runs with fewer k-points, on one structure close to the final one. With the two compared states relaxed and with the full k-points, this state lies 16.6 meV per Co below parallel spins."]}}